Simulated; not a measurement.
{"material": "amorphous C₇₄Si₂₆ at 2.284 g/cm³", "family": "covalent amorphous films", "design": {"base": "C", "second": "Si", "second_percent": 26, "third": null, "third_percent": 0, "fourth": null, "fourth_percent": 0, "packing": 80}, "nominal_atomic_percent": {"C": 74.0, "Si": 26.0}, "method": "One cell of this glass, which learned potentials quenched from the melt and DFT then relaxed. One cell's values scatter about the glass's. Springs hindered gas molecules from forming while it was hot, and where there is Si they also hinder any O from bonding to C or H. The density is an input. So fast a quench leaves far more dangling bonds than a real film has, and the composition may really crystallise or unmix. VASP then calculated the cells in r²SCAN+rVV10 at one k-point, without spin. A cell counts as relaxed if no force is over 0.15 eV/Å. A learned potential proposes how the ions follow a strain or a field, and directions in which it slides are pinned. That can leave one cell's modulus a fifth too high. The moduli are Voigt's averages, an upper bound. Neighbours are counted within 0.4 Å of the sum of their covalent radii but not across four-membered rings, and their means are over the atoms other than hydrogen. The mean bond length averages each kind of bond's median, and leaves out bonds to hydrogen. The formation energy is from the elements' crystals and molecules, whose runs had their own cutoff and k-meshes, with no correction. The electrons' responses are plain r²SCAN's. The spectrum is of independent electrons on a finer mesh, with the empty bands raised by HSE06's shift. The index is at 633 nm, from ε∞ in a finite field, with that spectrum's dispersion. A defect's absorption can pull a cell's index below √ε∞.", "check_against_measurements": {"summary": "Against measurements on deposited films, at their measured densities, this method's mean error, and its root-mean-square error in a change, were: Young's modulus 15% high and 31% (9 cases, and 4 with no value); index 31% high and 76% (10 cases, and 7 with no value); dielectric constant κ 4% low and 23% (13 cases, and 1 with no value). Over amorphous materials of all sorts, they were 1% high and 2% for 50 bond lengths, and 1% high and 13% for 53 coordination numbers. The index did no better than predicting no change. No formation energy or thermal conductivity was compared.", "properties": {"Young's modulus": {"bar": "missed, with an error in a change of 31%, against a bar of 22% and 143% for predicting no change", "least_change_taken_as_resolved": "37%"}, "dielectric constant κ": {"bar": "missed, with an error in a change of 23%, against a bar of 15% and 40% for predicting no change", "least_change_taken_as_resolved": "27%"}, "mean bond length": {"bar": "missed, with an error in a change of 2.7% among films, against a bar of 2% and 22% for predicting no change", "least_change_taken_as_resolved": "4%"}, "mean coordination number": {"bar": "missed, with an error in a change of 13% (15% among films), against a bar of 10% and 69% for predicting no change", "least_change_taken_as_resolved": "17%"}}, "failed": {"refractive index": "an error in a change of 76%, against a bar of 3.5% and 18% for predicting no change"}}, "atoms_in_the_cell": {"C": 74, "Si": 26}, "density_g_per_cm3": 2.284, "youngs_modulus_gpa": 194.626, "mean_coordination": 3.4, "mean_bond_length_angstrom": 1.717, "formation_energy_ev_per_atom": 0.554, "pressure_gpa": -0.885, "bulk_modulus_gpa": 117.499, "shear_modulus_gpa": 79.508, "failures": [], "structure_from_the_learned_potential": {"cubic_cell_side_angstrom": 10.558, "positions_angstrom": {"C": [[6.282, 9.672, 0.624], [0.42, 1.161, 9.506], [8.16, 5.328, 6.693], [2.849, 1.403, 9.426], [1.535, 7.741, 10.466], [8.913, 6.506, 6.46], [5.294, 1.59, 9.458], [4.345, 5.034, 6.722], [9.616, 1.85, 0.871], [5.042, 3.939, 0.269], [1.38, 5.075, 2.365], [8.667, 4.065, 6.498], [2.477, 7.578, 0.97], [10.086, 6.488, 5.74], [0.123, 2.671, 5.888], [10.047, 3.92, 6.086], [4.043, 9.047, 10.418], [8.994, 0.972, 6.883], [4.826, 7.271, 3.213], [3.861, 3.158, 0.161], [0.039, 5.139, 5.345], [0.615, 9.313, 8.795], [6.411, 2.406, 9.387], [7.637, 1.811, 8.702], [2.609, 3.466, 0.819], [2.817, 6.193, 4.167], [4.906, 8.117, 1.964], [1.389, 10.465, 4.873], [3.809, 8.203, 0.977], [4.505, 10.231, 4.453], [2.416, 0.903, 5.05], [7.37, 4.573, 10.289], [5.267, 0.161, 9.095], [1.425, 2.665, 0.529], [9.658, 5.483, 9.593], [7.046, 9.146, 2.999], [3.993, 2.042, 9.894], [4.979, 4.926, 1.262], [10.096, 1.385, 5.932], [8.578, 0.776, 9.354], [9.479, 10.019, 4.539], [1.599, 1.715, 10.008], [7.723, 9.088, 7.324], [6.284, 3.67, 10.081], [3.81, 5.192, 2.046], [5.759, 4.728, 6.683], [2.6, 4.539, 1.747], [8.986, 9.222, 8.019], [9.118, 9.089, 1.15], [0.032, 0.275, 5.1], [8.621, 4.817, 9.654], [9.436, 8.576, 4.692], [3.025, 9.335, 9.479], [10.454, 7.778, 5.145], [0.243, 0.083, 8.589], [9.382, 0.096, 8.137], [8.019, 1.961, 7.395], [6.188, 5.476, 1.644], [8.127, 6.246, 3.447], [5.257, 9.769, 10.254], [7.324, 5.395, 0.876], [10.025, 8.444, 8.571], [8.44, 1.187, 1.64], [7.647, 2.965, 6.38], [1.764, 8.796, 9.54], [3.793, 6.193, 3.116], [9.727, 1.401, 10.112], [3.839, 0.762, 5.02], [6.075, 8.913, 1.825], [6.779, 5.665, 6.857], [2.862, 7.294, 5.146], [0.147, 2.739, 1.229], [9.362, 7.777, 0.869], [6.17, 3.361, 6.178]], "Si": [[3.522, 0.055, 8.251], [6.29, 10.506, 4.067], [6.289, 5.896, 3.381], [9.141, 4.762, 3.977], [3.255, 3.538, 6.946], [3.0, 5.194, 8.579], [4.314, 8.409, 4.667], [7.985, 10.389, 0.324], [7.789, 7.859, 4.209], [7.304, 7.465, 6.492], [4.855, 1.856, 6.374], [6.096, 10.237, 7.531], [4.559, 8.682, 6.949], [1.596, 4.786, 4.261], [10.324, 4.363, 2.012], [10.287, 7.175, 9.909], [3.442, 6.659, 6.858], [1.685, 6.986, 2.55], [1.512, 8.491, 4.629], [8.767, 10.098, 2.684], [1.854, 2.681, 5.259], [8.798, 6.186, 1.69], [5.887, 3.658, 4.152], [7.964, 10.335, 5.782], [8.18, 2.748, 4.535], [6.981, 1.841, 2.835]]}}, "structure_relaxed_by_dft": {"cubic_cell_side_angstrom": 10.558, "positions_angstrom": {"C": [[6.286, 9.681, 0.624], [0.437, 1.177, 9.527], [8.136, 5.319, 6.627], [2.878, 1.393, 9.474], [1.515, 7.732, 10.478], [8.881, 6.498, 6.444], [5.321, 1.589, 9.495], [4.351, 5.023, 6.678], [9.635, 1.866, 0.894], [5.051, 3.953, 0.28], [1.396, 5.066, 2.459], [8.646, 4.04, 6.448], [2.481, 7.563, 0.971], [10.072, 6.468, 5.742], [0.137, 2.653, 5.913], [10.047, 3.893, 6.124], [4.046, 9.039, 10.425], [8.985, 0.968, 6.891], [4.854, 7.279, 3.221], [3.882, 3.156, 0.208], [0.048, 5.124, 5.377], [0.608, 9.332, 8.81], [6.426, 2.415, 9.402], [7.657, 1.84, 8.716], [2.622, 3.484, 0.845], [2.894, 6.172, 4.23], [4.918, 8.117, 1.968], [1.404, 10.461, 4.861], [3.814, 8.192, 0.981], [4.537, 10.234, 4.456], [2.426, 0.883, 5.026], [7.367, 4.607, 10.242], [5.289, 0.168, 9.096], [1.442, 2.681, 0.551], [9.685, 5.466, 9.553], [7.066, 9.124, 2.996], [4.019, 2.027, 9.959], [4.984, 4.97, 1.244], [10.117, 1.362, 5.957], [8.592, 0.799, 9.356], [9.478, 10.011, 4.543], [1.618, 1.727, 10.037], [7.715, 9.109, 7.312], [6.292, 3.687, 10.084], [3.826, 5.195, 2.06], [5.745, 4.723, 6.586], [2.618, 4.553, 1.772], [8.977, 9.234, 8.026], [9.121, 9.085, 1.143], [0.036, 0.269, 5.11], [8.617, 4.833, 9.6], [9.428, 8.56, 4.704], [3.017, 9.33, 9.497], [10.443, 7.766, 5.178], [0.254, 0.101, 8.589], [9.373, 0.119, 8.146], [8.012, 1.957, 7.399], [6.197, 5.549, 1.594], [8.161, 6.205, 3.431], [5.257, 9.771, 10.255], [7.324, 5.46, 0.819], [10.025, 8.455, 8.554], [8.463, 1.19, 1.67], [7.619, 2.95, 6.393], [1.753, 8.792, 9.556], [3.808, 6.206, 3.149], [9.745, 1.417, 10.131], [3.861, 0.765, 4.995], [6.089, 8.909, 1.819], [6.762, 5.664, 6.772], [2.881, 7.333, 5.166], [0.166, 2.752, 1.251], [9.344, 7.77, 0.862], [6.163, 3.328, 6.165]], "Si": [[3.507, 0.055, 8.281], [6.313, 10.506, 4.056], [6.323, 5.84, 3.365], [9.144, 4.709, 3.982], [3.209, 3.575, 6.934], [2.903, 5.186, 8.591], [4.371, 8.411, 4.673], [7.996, 10.402, 0.311], [7.801, 7.817, 4.194], [7.264, 7.488, 6.472], [4.821, 1.833, 6.359], [6.092, 10.266, 7.517], [4.647, 8.611, 6.951], [1.633, 4.763, 4.316], [10.329, 4.377, 2.023], [10.259, 7.167, 9.879], [3.413, 6.639, 6.881], [1.771, 6.972, 2.568], [1.485, 8.453, 4.61], [8.775, 10.111, 2.702], [1.877, 2.666, 5.274], [8.823, 6.168, 1.671], [5.593, 3.626, 4.046], [7.974, 10.331, 5.762], [7.932, 2.799, 4.501], [6.791, 1.85, 2.716]]}}, "run_times": ["melt and quenches on learned NEPs in LAMMPS, and an anneal on PET-MAD-S 1.6, 6 runs (100 atoms): 6,305 to 7,276 s each on 4 vCPUs (AMD EPYC).", "r²SCAN+rVV10 relaxation in VASP, 6 runs (100 atoms): 384 to 872 s each on 16 vCPUs (AMD EPYC).", "r²SCAN response to a field in VASP, with no result, 3 runs: 92 to 97 s each on 16 vCPUs (AMD EPYC).", "r²SCAN+rVV10 elastic constants in VASP, 6 runs (100 atoms): 699 to 1,210 s each on 16 vCPUs (AMD EPYC, Intel Xeon).", "HSE06 levels in VASP, 4 runs (100 atoms): 81 to 232 s each on 16 vCPUs (AMD EPYC, Intel Xeon).", "r²SCAN optical spectrum in VASP, 4 runs (100 atoms): 422 to 500 s each on 16 vCPUs (AMD EPYC).", "r²SCAN response to a field in VASP (100 atoms): 3,805 s on 16 vCPUs (AMD EPYC).", "r²SCAN+rVV10 force constants in VASP (100 atoms): 713 s on 16 vCPUs (AMD EPYC)."]}